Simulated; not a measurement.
{"formula": "Li6AtBr5", "space_group": "C2/m", "property": "refractive index and optical absorption", "method": {"name": "r²SCAN by independent particles, moved to HSE06's gap, without excitons, local fields, phonons or spin–orbit coupling", "program": "dft", "known_error": "In our tests on 54 crystals with direct gaps over 1.2 eV, it missed the refractive index measured below the gap by 3% on average, while Abbe numbers were about a quarter too high, and absorption near the edge was often only half the measured."}, "notes": ["If p, d or f levels of At form a band edge, spin–orbit coupling mixes them, which can shrink the spread between polarisations.", "The onsets rest on HSE06's gap, which is too narrow in such halides, and leave out excitons, which lower a real edge and so take back part of that error. In our tests on five, that gap lay from 1.5 eV under the measured edge of absorption to 0.3 above it.", "The remaining notes are on the crystal's structure and ground state.", "Nearly all the compounds of At from which the hull is built are copies of like elements' compounds, so a missing competing phase is likelier than usual.", "Spin–orbit coupling, left out unless a result names it, is strong in At. In our r²SCAN tests it raised four astatides' formation energies by 0.2 eV per At atom, lowered KAtF₄'s by as much, and narrowed the astatides' gaps by up to 0.9 eV.", "The gap in r²SCAN is typically 20 to 30% too narrow, by our tests.", "With spin–orbit coupling a gap in r²SCAN is usually too narrow, so it needn't be nearer the real one than the gap without."], "caution": "Some of these results are doubtful; see the notes after them.", "values": {"refractive_index_at_long_wavelengths": 1.88, "electronic_permittivity": 3.55, "refractive_index_at_589_nm": 1.93, "birefringence_at_long_wavelengths": 0.002, "birefringence_at_589_nm": 0.002, "abbe_number": 31, "onset_of_direct_absorption_at_1_per_μm_eV": 5.21, "onset_above_band_gap_eV": 0.26, "onset_of_direct_absorption_at_10_per_μm_eV": 5.97, "direct_absorption_at_589_nm_per_μm": 0, "efficiency_of_an_ideal_solar_cell_0.5_μm_thick_by_direct_absorption_percent": 0.0}, "structure": {"cell": {"a": 6.895, "b": 11.964, "c": 6.874, "beta": 109.33}, "sites": [["Li", "4i", 0.2732, 0, 0.7443], ["Li", "8j", 0.2368, 0.3219, 0.743], ["At", "2a", 0, 0, 0], ["Br", "2d", 0, 0.5, 0.5], ["Br", "4g", 0, 0.334, 0], ["Br", "4h", 0, 0.1698, 0.5]], "relaxed_in": "r²SCAN", "starting_structure": "a guess, made by putting other elements into another crystal's structure, with its cell estimated from like compounds, by learned potentials and a fit to DFT's volumes"}, "ground_state": {"method": "r²SCAN", "program": "dft", "energy_above_hull_meV_per_atom": 29, "magnetic_order": "none"}, "notes_on_the_results": {"notes": ["Every transition is moved up by 0.25 eV, which makes the least direct gap 5.07 eV, as in HSE06. The band gap in HSE06 is 4.95 eV, and without phonons nothing is absorbed between the two.", "The transition across r²SCAN's least direct gap, at Γ, is allowed: its Kane energy 2|p|²/m is 1.98 eV, as a mean over polarisations. Another strong transition lies only 0.14 eV higher, and isn't counted.", "Some polarisation reaches 1 per μm at 5.11 eV, and at 5.26 eV all of them do, a spread of 0.16 eV. The first polarisation lies at 45° from a and the last along b, 90° apart.", "Up to 12 eV, the mean ε₂, smoothed by 0.1 eV, has peaks of 5.8 at 7.4 eV, 7.5 at 8.4 eV and 6.9 at 9.7 eV.", "Spin–orbit coupling, which is left out, narrows the least direct gap by 0.60 eV, and may move the onsets by as much."]}, "run_times": {"this_property": ["HSE06 single point with band energies (12 atoms, 3×3×3 k-mesh, bands at 6 k-points): 12 s on 16 vCPUs (AMD EPYC).", "r²SCAN single point with independent-particle optics, 2 runs (12 atoms, 4×4×4 k-mesh): 10 s (1 k-point for the optics, 30 empty bands) and 10 min (51 empty bands, k·p interpolation between the k-points) on 4 vCPUs.", "Together these used 46 vCPU-minutes."]}}